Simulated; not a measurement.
{"formula": "Sc2HfRh5B2", "space_group": "P4/mbm", "property": "electric field gradients and quadrupole couplings", "method": {"name": "r²SCAN", "program": "dft", "known_error": "In our tests on 74 crystals, 83 quadrupole couplings of various elements lay typically 10% from the measured ones, and within 25% four times in five, though small ones can be far off."}, "notes": ["The gradients are for atoms at rest. Vzz is the tensor's principal value of largest size. A coupling is the size of eQVzz/h, for the isotope's tabulated quadrupole moment Q (Stone, IAEA, INDC(NDS)-0833, 2021). A site's number counts its element's sites in the structure's order.", "Spin–orbit coupling is left out, which can move the gradients at and beside Hf. In our tests it moved some heavy elements' by next to nothing, and Bi's in Bi₂Se₃ by over half."], "caution": "Some of these results are doubtful; see the notes after them.", "structure": {"cell": {"a": 9.398, "c": 3.159}, "sites": [["Sc", "4g", 0.1739, 0.6739, 0], ["Hf", "2a", 0, 0, 0], ["Rh", "2c", 0, 0.5, 0.5], ["Rh", "8j", 0.0718, 0.2227, 0.5], ["B", "4g", 0.379, 0.879, 0]], "relaxed_in": "r²SCAN", "starting_structure": "a calculated one from the Alexandria database"}, "values": {"sites": {"Sc": {"Vzz_1e21_V_per_m2": 1.07, "asymmetry": 0.51, "isotope": "45Sc", "quadrupole_coupling_size_MHz": 5.68, "highest_NQR_line_MHz": 1.18}, "Hf": {"Vzz_1e21_V_per_m2": 1.08, "asymmetry": 0.0, "isotope": "177Hf", "quadrupole_coupling_size_MHz": 88.0, "highest_NQR_line_MHz": 18.9}, "Rh1": {"Vzz_1e21_V_per_m2": -7.98, "asymmetry": 0.14}, "Rh2": {"Vzz_1e21_V_per_m2": 4.4, "asymmetry": 0.22}, "B": {"Vzz_1e21_V_per_m2": -0.32, "asymmetry": 0.33, "Vzz_axis": "along c", "isotope": "11B", "quadrupole_coupling_size_MHz": 0.317, "highest_NQR_line_MHz": 0.161}}}, "ground_state": {"method": "r²SCAN", "program": "dft", "energy_above_hull_meV_per_atom": 16, "magnetic_order": "none"}, "notes_on_the_results": {"notes": ["By Löwdin's projections, B's p orbital along the axis of Vzz holds 0.87 electrons, and the two across it 0.87 each on average. These counts move charge from anions to cations, so they compare only between sites with like neighbours, and to about 0.03 electron. In our tests an imbalance of under 0.2 electron followed the gradient poorly.", "At Sc, Hf, Rh1 and Rh2, a coarser mesh of k-points may change the gradient by up to a quarter, or by 0.04 × 10²¹ V/m² where it is small."]}, "run_times": {"this_property": ["r²SCAN single point with electric field gradients, 2 runs (20 atoms): 11 s (324 k-points) and 17 s (650 k-points) on 16 vCPUs (AMD EPYC).", "r²SCAN single point (20 atoms, 324 k-points): 24 s on 16 vCPUs (Intel Xeon).", "Together these used 14 vCPU-minutes."]}}